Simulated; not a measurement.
{"material": "ZrPt₃ on Cd₂SeTe(001)", "family": "metallic compounds on III–V and II–VI semiconductors", "design": {"semiconductor": "Cd2SeTe", "face": "(001)", "contact": "ZrPt3"}, "name": "ZrPt₃ on Cd₂SeTe(001)", "semiconductor": "Cd2SeTe", "semiconductor_face": "(001)", "contact": "ZrPt3", "contact_structure": "relaxed from COD 1522858", "contact_space_group": "Pm-3m", "spin": "none, so any magnetic order is left out", "terminating_element": null, "segregated_element": null, "method": "Periodic cells of alternating semiconductor and contact, each with two interfaces and its own orientation of the contact, which takes the strain. The learned potential PET-MAD chose each cell's endings and arrangement. Our DFT code then relaxed all but the semiconductor's middle in r²SCAN (PAW, 480 eV). A barrier joins r²SCAN's Fermi level to the bulk's HSE06 band edges through the electrostatic potential in that middle, with spin–orbit coupling in the valence edge. It and the interface energy are means of the cell's two interfaces. The interface energy is against the bulk semiconductor and the strained contact, whose strain energy is the learned potential's, at the chemical potentials given, which are in the middle of any range that is left free, and against the pure element for any added atoms. That with no reservoir has each cell at the potentials that favour it least, of those that the two crystals allow with the difference between the two mixed elements held as given. A relaxation has settled once its forces are under 0.12 eV/Å and the next step promises under 0.03 eV, or once they are under 0.35 eV/Å and two steps have gained under 0.03 eV.", "check_against_measurements": {"summary": "This method failed its comparison with measurements on such contacts. Against 47 published barriers of cleanly laid contacts on III–V crystals, nearly all pure metals and two on an antimony-covered face, it was 0.30 eV off (root mean square), and 0.19 eV too low on average. The difference between two contacts on one crystal was 0.22 eV off, which is worse than the 0.17 eV of predicting none, though the difference between two semiconductors under one metal did beat that. These compounds, the ordered alloys and interface energies are unchecked. So these values are this method's, and aren't known to be a real contact's.", "properties": {}}, "notes": ["with one cell, the barrier is that of the arrangement found, and another search could give a different one", "every interface is clean and at 0 K; the search lets the outer 3 to 4 Å of each crystal mix, which for a reactive metal can take up most or all of the contact, as that may be only 11 Å thick", "the search is short and can miss the lowest arrangement, and the barriers have no image lowering or band bending", "the k-mesh is shifted to leave out the zone's centre, so states at a band's very edge aren't sampled; a negative barrier means that the Fermi level lies in the band, and its size is rough", "VASP supplied the band edges' small steps from the k-mesh to the true extrema, and the spin–orbit shift", "the two mixed elements' chemical potentials differ as the energies of formation of CdSe and CdTe do, or as nearly as the contact allows", "Cd₂SeTe is an ordered crystal, which stands for the alloy with equal parts", "a parent compound's calculated gap is 0.2 to 0.4 eV too narrow, so this crystal's is probably narrower than the real alloy's", "the comparison with measurements above has no II–VI crystal; in a separate one, electron barriers on ZnS, ZnTe and CdTe were nearly 0.4 eV too low"], "caution": "Some of these results are doubtful; see the notes after them.", "electron_barrier_eV": 0.02, "hole_barrier_eV": 1.07, "hse06_band_gap_eV": 1.1, "interface_energy_J_per_m2": 1.35, "interface_energy_with_no_reservoir_J_per_m2": 1.56, "values_are": "means over the cells", "cells_without_a_result": 0, "barrier_standard_error_eV": 0.14, "barrier_standard_error_is": "from the 0.14 eV by which such a contact's cells usually scatter", "chemical_potentials_against_the_elements_eV": {"Cd": -0.55, "Se": -0.95, "Te": -0.55, "Zr": -2.22, "Pt": -0.74}, "cells": [{"contact_face": "(100)", "contact_strains_percent": [0.1, 0.1], "area_angstrom2": 81.0, "formula": "Cd37Pt43Se16Te20Zr15", "electron_barrier_eV": 0.02, "hole_barrier_eV": 1.07, "interface_energy_J_per_m2": 1.35, "rough_electron_barriers_at_the_semiconductors_upper_and_lower_faces_from_the_field_in_its_middle_eV": [-0.08, 0.13], "k_mesh": [4, 4, 1], "largest_force_eV_per_angstrom": 0.075, "relaxation_settled": true, "thickest_mixed_layer_angstrom": 0.0, "contact_atoms": 58, "contact_atoms_over_3.6_angstrom_from_the_semiconductors": 31, "structure_from_the_learned_potential": {"lattice_angstrom": [[9.0, 0.0, 0.0], [0.0, 9.002, 0.0], [2.144, -0.249, 40.435]], "species": ["Zr", "Zr", "Zr", "Zr", "Zr", "Pt", "Pt", "Pt", "Pt", "Pt", "Pt", "Pt", "Pt", "Pt", "Pt", "Cd", "Cd", "Cd", "Cd", "Cd", "Te", "Te", "Te", "Te", "Cd", "Cd", "Cd", "Cd", "Se", "Se", "Se", "Se", "Cd", "Cd", "Cd", "Cd", "Te", "Te", "Te", "Te", "Cd", "Cd", "Cd", "Cd", "Se", "Se", "Se", "Se", "Cd", "Cd", "Cd", "Cd", "Te", "Te", "Te", "Te", "Cd", "Cd", "Cd", "Cd", "Se", "Se", "Se", "Se", "Cd", "Cd", "Cd", "Cd", "Te", "Te", "Te", "Te", "Cd", "Cd", "Cd", "Cd", "Se", "Se", "Se", "Se", "Cd", "Cd", "Cd", "Cd", "Te", "Pt", "Te", "Te", "Te", "Pt", "Pt", "Zr", "Zr", "Pt", "Zr", "Pt", "Pt", "Pt", "Pt", "Zr", "Zr", "Pt", "Pt", "Pt", "Pt", "Pt", "Pt", "Pt", "Pt", "Pt", "Pt", "Pt", "Pt", "Pt", "Pt", "Pt", "Zr", "Zr", "Zr", "Zr", "Zr", "Pt", "Pt", "Pt", "Pt", "Pt", "Pt", "Pt", "Pt", "Pt", "Pt"], "cartesian_positions_angstrom": [[5.676, 2.01, -15.48], [3.745, 5.674, -15.434], [7.414, 7.478, -15.408], [2.037, 0.254, -15.425], [0.244, 3.894, -15.368], [1.071, 6.64, -15.443], [8.39, 1.18, -15.429], [3.021, 2.883, -15.383], [4.713, 8.335, -15.407], [6.416, 4.702, -15.261], [6.56, 0.343, -13.542], [1.975, 4.794, -13.521], [2.862, 7.383, -13.471], [8.274, 5.743, -13.457], [1.225, 2.082, -13.455], [4.517, 3.84, -13.095], [0.285, 8.486, -12.96], [3.791, 0.896, -12.96], [5.656, 6.72, -12.924], [7.593, 2.958, -12.876], [5.408, 2.141, -10.906], [3.578, 6.658, -10.909], [8.11, 6.796, -10.893], [0.872, 2.368, -10.826], [-0.0, 0.093, -9.363], [0.051, 4.626, -9.31], [4.498, 4.444, -9.302], [4.498, 8.805, -9.262], [6.754, 9.0, -7.825], [6.757, 4.501, -7.833], [2.235, -0.004, -7.807], [2.272, 4.504, -7.782], [6.75, 6.751, -6.324], [6.75, 2.25, -6.324], [2.25, 6.751, -6.324], [2.25, 2.25, -6.324], [0.0, 6.751, -4.631], [0.0, 2.25, -4.631], [4.5, 6.751, -4.631], [4.5, 2.25, -4.631], [0.0, 0.0, -2.94], [0.0, 4.501, -2.94], [4.5, 0.0, -2.94], [4.5, 4.501, -2.94], [6.75, 9.002, -1.47], [6.75, 4.501, -1.47], [2.25, 0.0, -1.47], [2.25, 4.501, -1.47], [6.75, 6.751, 0.0], [6.75, 2.25, 0.0], [2.25, 6.751, 0.0], [2.25, 2.25, 0.0], [0.0, 6.751, 1.693], [0.0, 2.25, 1.693], [4.5, 6.751, 1.693], [4.5, 2.25, 1.693], [0.0, 0.0, 3.384], [0.0, 4.501, 3.384], [4.5, 0.0, 3.384], [4.5, 4.501, 3.384], [6.75, 9.002, 4.854], [6.75, 4.501, 4.854], [2.25, 0.0, 4.854], [2.25, 4.501, 4.854], [6.75, 6.751, 6.324], [6.75, 2.25, 6.324], [2.25, 6.751, 6.324], [2.25, 2.25, 6.324], [-0.004, 6.734, 8.012], [-0.002, 2.279, 8.037], [4.511, 6.697, 8.034], [4.497, 2.286, 8.038], [4.395, -0.009, 9.624], [8.949, 8.997, 9.653], [0.07, 4.525, 9.732], [4.603, 4.49, 9.791], [6.668, 0.137, 11.119], [2.305, 4.426, 11.255], [2.183, 8.794, 11.132], [6.862, 4.494, 11.32], [6.666, 6.854, 12.445], [2.201, 2.041, 12.554], [2.062, 6.564, 12.821], [7.368, 2.118, 12.875], [5.273, 3.316, 14.5], [0.369, 1.538, 14.6], [0.406, 4.203, 14.642], [4.437, 7.052, 14.56], [8.125, 8.171, 14.666], [2.008, 8.176, 15.044], [3.166, 1.866, 15.102], [7.782, 1.832, 16.823], [4.192, 8.968, 16.84], [3.21, 6.263, 17.002], [2.286, 3.64, 16.886], [5.071, 2.633, 17.054], [6.883, 8.127, 17.042], [8.54, 4.543, 17.081], [1.476, 0.917, 17.081], [5.912, 5.381, 16.803], [0.546, 7.145, 17.031], [6.837, 3.602, 18.974], [3.279, 1.817, 19.006], [8.68, 9.029, 18.985], [5.087, 7.202, 18.921], [1.476, 5.406, 18.997], [7.729, 6.302, 19.009], [4.169, 4.529, 18.924], [0.553, 2.706, 18.964], [5.977, 0.894, 18.976], [2.392, 8.111, 18.987], [8.673, 4.503, 21.008], [5.077, 2.723, 20.998], [1.466, 0.911, 21.004], [6.878, 8.111, 21.009], [3.286, 6.308, 20.992], [5.967, 5.406, 20.996], [2.37, 3.599, 20.994], [7.761, 1.822, 20.997], [4.176, 9.018, 20.982], [0.566, 7.2, 20.993], [6.873, 3.619, 23.042], [3.276, 1.824, 22.999], [8.674, 9.016, 23.016], [5.08, 7.2, 22.997], [1.459, 5.404, 23.026], [7.789, 6.298, 23.044], [4.158, 4.502, 23.014], [0.565, 2.73, 23.037], [5.972, 0.914, 23.015], [2.364, 8.114, 22.994]]}, "structure_relaxed_in_r2scan": {"lattice_angstrom": [[9.0, 0.0, 0.0], [0.0, 9.002, 0.0], [2.16, -0.257, 40.45]], "species": ["Zr", "Zr", "Zr", "Zr", "Zr", "Pt", "Pt", "Pt", "Pt", "Pt", "Pt", "Pt", "Pt", "Pt", "Pt", "Cd", "Cd", "Cd", "Cd", "Cd", "Te", "Te", "Te", "Te", "Cd", "Cd", "Cd", "Cd", "Se", "Se", "Se", "Se", "Cd", "Cd", "Cd", "Cd", "Te", "Te", "Te", "Te", "Cd", "Cd", "Cd", "Cd", "Se", "Se", "Se", "Se", "Cd", "Cd", "Cd", "Cd", "Te", "Te", "Te", "Te", "Cd", "Cd", "Cd", "Cd", "Se", "Se", "Se", "Se", "Cd", "Cd", "Cd", "Cd", "Te", "Te", "Te", "Te", "Cd", "Cd", "Cd", "Cd", "Se", "Se", "Se", "Se", "Cd", "Cd", "Cd", "Cd", "Te", "Pt", "Te", "Te", "Te", "Pt", "Pt", "Zr", "Zr", "Pt", "Zr", "Pt", "Pt", "Pt", "Pt", "Zr", "Zr", "Pt", "Pt", "Pt", "Pt", "Pt", "Pt", "Pt", "Pt", "Pt", "Pt", "Pt", "Pt", "Pt", "Pt", "Pt", "Zr", "Zr", "Zr", "Zr", "Zr", "Pt", "Pt", "Pt", "Pt", "Pt", "Pt", "Pt", "Pt", "Pt", "Pt"], "cartesian_positions_angstrom": [[5.669, 2.016, -15.456], [3.743, 5.685, -15.422], [7.422, 7.502, -15.388], [2.026, 0.246, -15.401], [0.235, 3.882, -15.359], [1.061, 6.627, -15.49], [8.371, 1.162, -15.478], [3.015, 2.9, -15.418], [4.722, 8.345, -15.463], [6.428, 4.719, -15.31], [6.527, 0.391, -13.507], [1.958, 4.791, -13.542], [2.881, 7.375, -13.464], [8.294, 5.792, -13.432], [1.192, 2.073, -13.423], [4.492, 3.862, -13.092], [0.326, 8.469, -12.934], [3.708, 0.902, -12.935], [5.652, 6.73, -12.953], [7.641, 2.987, -12.877], [5.466, 2.131, -10.959], [3.544, 6.629, -10.887], [8.036, 6.781, -10.851], [1.02, 2.376, -10.757], [-0.001, 0.112, -9.388], [0.041, 4.596, -9.318], [4.514, 4.448, -9.279], [4.506, 8.788, -9.266], [6.759, 9.004, -7.811], [6.757, 4.494, -7.8], [2.241, -0.008, -7.793], [2.277, 4.504, -7.753], [6.75, 6.751, -6.324], [6.75, 2.25, -6.324], [2.25, 6.751, -6.324], [2.25, 2.25, -6.324], [0.0, 6.751, -4.631], [0.0, 2.25, -4.631], [4.5, 6.751, -4.631], [4.5, 2.25, -4.631], [0.0, 0.0, -2.94], [0.0, 4.501, -2.94], [4.5, 0.0, -2.94], [4.5, 4.501, -2.94], [6.75, 9.002, -1.47], [6.75, 4.501, -1.47], [2.25, 0.0, -1.47], [2.25, 4.501, -1.47], [6.75, 6.751, 0.0], [6.75, 2.25, 0.0], [2.25, 6.751, 0.0], [2.25, 2.25, 0.0], [0.0, 6.751, 1.693], [0.0, 2.25, 1.693], [4.5, 6.751, 1.693], [4.5, 2.25, 1.693], [0.0, 0.0, 3.384], [0.0, 4.501, 3.384], [4.5, 0.0, 3.384], [4.5, 4.501, 3.384], [6.75, 9.002, 4.854], [6.75, 4.501, 4.854], [2.25, 0.0, 4.854], [2.25, 4.501, 4.854], [6.75, 6.751, 6.324], [6.75, 2.25, 6.324], [2.25, 6.751, 6.324], [2.25, 2.25, 6.324], [-0.004, 6.743, 7.998], [-0.001, 2.297, 8.019], [4.507, 6.698, 8.028], [4.494, 2.301, 8.027], [4.379, 0.001, 9.618], [8.931, 9.014, 9.643], [0.048, 4.538, 9.742], [4.591, 4.497, 9.817], [6.656, 0.161, 11.071], [2.281, 4.426, 11.251], [2.162, 8.812, 11.095], [6.85, 4.51, 11.295], [6.664, 6.88, 12.403], [2.211, 2.021, 12.578], [2.074, 6.59, 12.811], [7.346, 2.077, 12.91], [5.226, 3.304, 14.455], [0.346, 1.538, 14.614], [0.369, 4.224, 14.635], [4.412, 7.094, 14.562], [8.118, 8.126, 14.647], [2.005, 8.188, 15.049], [3.178, 1.838, 15.111], [7.794, 1.803, 16.826], [4.198, 8.979, 16.847], [3.21, 6.261, 17.022], [2.277, 3.637, 16.838], [5.106, 2.65, 17.04], [6.889, 8.102, 17.059], [8.557, 4.547, 17.087], [1.45, 0.91, 17.106], [5.917, 5.376, 16.862], [0.575, 7.16, 17.032], [6.849, 3.58, 18.973], [3.288, 1.822, 19.003], [8.674, 9.011, 19.011], [5.098, 7.196, 18.951], [1.482, 5.399, 19.005], [7.751, 6.291, 19.018], [4.182, 4.52, 18.936], [0.565, 2.719, 18.981], [5.994, 0.895, 18.981], [2.408, 8.114, 19.002], [8.673, 4.498, 21.008], [5.082, 2.714, 21.002], [1.473, 0.919, 21.006], [6.876, 8.103, 21.012], [3.296, 6.31, 20.997], [5.974, 5.389, 20.994], [2.381, 3.605, 20.994], [7.775, 1.811, 21.002], [4.187, 9.021, 20.975], [0.577, 7.202, 20.992], [6.886, 3.614, 23.046], [3.285, 1.816, 23.001], [8.683, 9.015, 23.01], [5.088, 7.191, 22.997], [1.463, 5.402, 23.016], [7.802, 6.296, 23.04], [4.171, 4.489, 23.021], [0.574, 2.73, 23.037], [5.978, 0.898, 23.025], [2.382, 8.119, 22.992]]}}], "notes_on_the_results": {"notes": ["at electron barriers under 0.14 eV the Fermi level is inside r²SCAN's own conduction band, whose electrons may hold the barrier up", "the search could add or remove atoms at the chemical potentials given, as if from a reservoir, and the interface energy includes what that gained; had the two crystals been their only source, with pure elements left over or the alloy's proportions shifted, the same cells would give 1.56 J/m², or less if those elements reacted in turn", "along (001) this ordered alloy is a stack of pure planes, and the search tried only three of each face's four endings, so which parent compound's layer meets the contact, and a surplus of up to a plane, may come from that limit or from only a slight preference"]}, "run_times": ["structure search with the learned potential PET-MAD (131 atoms): 534 s on 16 vCPUs (Intel Xeon).", "r²SCAN relaxation in our DFT code (131 atoms): 177 s on 16 vCPUs (AMD EPYC).", "r²SCAN single point in our DFT code (131 atoms): 376 s on 60 vCPUs (AMD EPYC)."]}